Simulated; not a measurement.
{"formula": "Pd5AlSb", "space_group": "P4/mmm", "property": "band gap", "method": {"name": "HSE06, without phonons or spin–orbit coupling, but for the values that name the coupling", "program": "dft", "known_error": "In our tests HSE06 closed several narrow gaps, of up to 0.3 eV, and an optical one of 0.75 eV. A zero can also be false where the real crystal has a lower symmetry."}, "values": {"band_gap_eV": 0.0, "band_gap_with_spin_orbit_eV": 0.0}, "structure": {"cell": {"a": 3.985, "c": 7.242}, "sites": [["Pd", "1a", 0, 0, 0], ["Pd", "4i", 0, 0.5, 0.2557], ["Al", "1c", 0.5, 0.5, 0], ["Sb", "1b", 0, 0, 0.5]], "relaxed_in": "r²SCAN", "starting_structure": "a calculated one, made by putting other elements into a structure from the Materials Project or the Crystallography Open Database and relaxing it with the learned potential PET-OMat"}, "ground_state": {"method": "r²SCAN", "program": "dft", "energy_above_hull_meV_per_atom": 19, "band_gap_eV": 0.0, "band_gap_with_spin_orbit_eV": 0.0, "magnetic_order": "none"}, "notes_on_the_results": {"notes": ["When HSE06 is made self-consistent with spin–orbit coupling, there is still no gap."]}, "run_times": {"this_property": ["HSE06 single point with band energies (7 atoms, 128 k-points, bands at 3 k-points): 17 s on 16 vCPUs (AMD EPYC).", "r²SCAN+SOC single point with band energies (7 atoms, 216 k-points, with a search for the band edges over many further k-points): 11 s on 16 vCPUs (AMD EPYC).", "HSE06+SOC single point with band energies (7 atoms, 128 k-points, bands at 3 k-points): 1.7 min on 16 vCPUs (AMD EPYC).", "Together these used 35 vCPU-minutes."]}}